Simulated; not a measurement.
{"formula": "Ca2FeAsO6", "space_group": "P4mm", "property": "magnetic ground state among collinear orders", "method": {"name": "r²SCAN+U (U = 2.5 eV on Fe)", "program": "dft", "known_error": "On oxides and halides with a U in our tests, it told rightly whether a magnet has a net moment or is an antiferromagnet in 158 of 184, missed measured ordered moments by 0.3 μB on average, and gave an order to 10 of 11 that really have none. Its competing phases and elements may have used any of our builds. Put on one zero, their energies agreed within 0.13 meV per atom in nine of ten, but about one magnetic run in fifty ended in another state."}, "notes": ["The moments are spins alone, and a site's is that within a sphere whose radius is about 0.4 of its atom's shortest bond.", "A label such as O1 counts that element's sites, in the structure's order.", "In our tests on oxides, the gap in r²SCAN with a U missed measured ones by 0.5 eV on average, and was about as often too wide as too narrow."], "caution": "Some of these results are doubtful; see the notes after them.", "values": {"magnetic_order": "antiferromagnetic", "kind_of_order_is_decided_in_this_method": true, "net_moment_μB_per_formula_unit": 0.0, "site_moments_μB": {"Fe": [3.77, -3.77], "O1": [0.24, -0.24], "O3": [0.05, -0.05]}, "list_of_orders": [{"order": "the ground state's order (spins opposed in all of the Fe–Fe pairs at 4.58 Å and all at 5.13 Å)", "energy_meV_per_magnetic_atom": -66}, {"order": "spins opposed in none of the Fe–Fe pairs at 4.58 Å and all at 5.13 Å", "energy_meV_per_magnetic_atom": -52}, {"order": "spins opposed in all of the Fe–Fe pairs at 4.58 Å and half at 5.13 Å", "energy_meV_per_magnetic_atom": -40}, {"order": "spins opposed in none of the Fe–Fe pairs at 4.58 Å and half at 5.13 Å", "energy_meV_per_magnetic_atom": -26}, {"order": "parallel spins", "energy_meV_per_magnetic_atom": 0}]}, "structure": {"cell": {"a": 5.131, "c": 4.551}, "sites": [["Ca", "2c", 0.5, 0, 0], ["Fe", "1a", 0, 0, 0.4586], ["As", "1b", 0.5, 0.5, 0.4426], ["O", "1a", 0, 0, 0.862], ["O", "1b", 0.5, 0.5, 0.8179], ["O", "4d", 0.2627, 0.2627, 0.3371]], "relaxed_in": "r²SCAN+U (U = 2.5 eV on Fe)", "starting_structure": "a calculated one from the Alexandria database"}, "ground_state": {"method": "r²SCAN+U", "program": "dft", "energy_above_hull_meV_per_atom": 126}, "notes_on_the_results": {"notes": ["By their coarse meshes of k-points, the list's energies can be several meV off.", "Spins are opposed in all of the Fe–Fe pairs at 4.55 Å and in all at 5.13 Å. The spins form alternating (111) layers, 2.8 Å apart.", "This is the lowest state found from seven collinear starts. The list's distances and energies, per Fe, are from rougher runs with fewer k-points, on the structure relaxed from parallel spins. With the two compared states relaxed and with the full k-points, this state lies 68 meV per Fe below parallel spins. The list leaves out further states, from −14.9 up."]}}